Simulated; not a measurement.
{"formula": "GaPaF6", "space_group": "Fm-3m", "property": "relaxed structure and formation energy", "method": {"name": "r²SCAN", "program": "dft", "known_error": "On compounds of Pa to Cm in our tests, with or without rVV10, it missed over 50 measured formation enthalpies by 0.07 to 0.08 eV per atom and 147 volumes by 2.2% on average. Its competing phases and elements may have used any of our builds. Put on one zero, their energies agreed within 0.13 meV per atom in nine of ten, but about one magnetic run in fifty ended in another state."}, "notes": ["A learned potential took the relaxation's first steps, and DFT finished it. No distortion of lower symmetry was looked for, except any that an order of spins or orbitals brings, so the crystal may be unstable against one.", "The values with spin–orbit coupling rest on a further run, with no atom moved. All the others leave it out. With Pa to Cm we haven't tested the coupling's effect on the formation energy against measurement, and it can differ much between functionals and between programs.", "The hull is built from a list of measured and predicted phases of these elements, in the same method. Most of those were relaxed by a learned potential and then loosely by DFT, which in a few left the potential's cell as it was.", "In our tests the cohesive energies of Th to Cm missed by up to 1 eV per atom.", "Our list of phases has no other structure of this formula, so none was compared.", "Few compounds of Pa have been made, so a missing competing phase is likelier than usual.", "Protactinium has no stable isotope, so this crystal is radioactive.", "Where empty 5f levels set the gap, that in r²SCAN can be far narrower than a hybrid functional's, and we haven't tested it against measurement."], "structure": {"cell": {"a": 9.376}, "sites": [["Ga", "4a", 0, 0, 0], ["Pa", "4b", 0.5, 0.5, 0.5], ["F", "24e", 0.2755, 0, 0]], "relaxed_in": "r²SCAN", "before_relaxation": {"source": "a calculated one from the Alexandria database", "space_group": "Fm-3m", "cell": {"a": 9.417}, "sites": [["Ga", "4a", 0, 0, 0], ["Pa", "4b", 0.5, 0.5, 0.5], ["F", "24e", 0.2752, 0, 0]]}}, "values": {"formation_energy_eV_per_atom": -3.383, "energy_above_hull_meV_per_atom": 181, "cohesive_energy_eV_per_atom": 5.19, "band_gap_eV": 2.57, "gap_is_direct": true, "least_direct_gap_eV": 2.57, "density_g_per_cm3": 3.34, "volume_Å3_per_atom": 25.76, "magnetic_order": "none", "formation_energy_with_spin_orbit_eV_per_atom": -3.398, "band_gap_with_spin_orbit_eV": 2.5, "least_direct_gap_with_spin_orbit_eV": 2.5, "dimensions_of_bonding": 3, "is_polar": false, "nearest_neighbours_Å": {"Pa–F": 2.1, "Ga–F": 2.58}, "neighbours": {"Ga": "6 F at 2.58 Å [GaF₆ octahedron]", "Pa": "6 F at 2.10 Å [PaF₆ octahedron]", "F": "1 Pa at 2.10 Å and 1 Ga at 2.58 Å"}, "lowest_mixture_of_other_formulas": [{"formula": "Pa2F9", "space_group": "I-43m", "share_of_atoms": 0.688, "formation_energy_eV_per_atom": -4.128, "structure_is_by_analogy": true}, {"formula": "GaF3", "space_group": "R-3c", "share_of_atoms": 0.25, "formation_energy_eV_per_atom": -2.903, "structure_is_from": "the Materials Project"}, {"formula": "Ga", "share_of_atoms": 0.062}], "energy_above_that_mixture_meV_per_atom": 181}, "notes_on_the_results": {"notes": ["Through its 6 F, Ga shares corners with 6 Pa. Through its 6 F, Pa shares corners with 6 Ga.", "The formation energy is relative to α-Ga, tetragonal Pa and F₂ molecules.", "No moments survive from a start with parallel spins.", "The band gap is direct, at L. The conduction bands are as low at Γ, to within 0.01 eV."]}, "run_times": {"relaxation_and_ground_state": ["The learned potential PET-MAD, first guess at the structure, which DFT may not use (8 atoms): 11 s on 4 vCPUs (Intel Xeon).", "r²SCAN single point, 2 runs (8 atoms): 6 s (3×3×3 k-mesh) and 14 s (4×4×4 k-mesh, spin-polarised) on 4 vCPUs (Intel Xeon).", "r²SCAN relaxation, 2 runs (8 atoms): 11 s (6×6×6 k-mesh, 2 steps) and 18 s (4×4×4 k-mesh, 6 steps) on 4 vCPUs (Intel Xeon).", "r²SCAN single point with band energies, 2 runs (8 atoms, 4×4×4 k-mesh): 8 s (bands at 13 k-points) and 14 s (bands at 32 k-points) on 4 vCPUs (Intel Xeon).", "r²SCAN+SOC single point with band energies (8 atoms, 3×3×3 k-mesh, bands at 9 k-points): 12 s on 4 vCPUs (Intel Xeon).", "Together these used 6.3 vCPU-minutes."]}}